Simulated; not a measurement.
{"formula": "Zr2ON2", "space_group": "P1", "property": "orbital make-up of the electronic states", "method": {"name": "r²SCAN, with Löwdin's projections of the states", "program": "our DFT code", "known_error": "In our tests on 61 crystals, our DFT code and VASP agreed within 0.05 eV on a centre and 1 point on a share nine times in ten, but another choice of orbitals often changes a share by 10 to 60% of itself, and typically moves a centre by 0.1 eV, or by 0.3 for an early metal's d and 0.7 for a metal's p."}, "notes": ["Our DFT code projects the states on free atoms' orbitals, made orthogonal by Löwdin's method, and our own script averages over energy, so counts and shares are approximate.", "A shell's centre is the mean energy of the middle 80% of its filled states, over all its element's atoms, and its marks are the means around their 10% and 90% points. Its count includes its share of the bonds, so a formally empty shell has one too.", "What a shell has below the lowest energy that is counted, as in the 2s bands of N, O and F, is left out, so its count can be short.", "Energies are from the valence-band top, and states are counted down to −12 eV. A shell may have gaps between its marks, so its centre is a mean and needn't be a level. Weight in a distant band can pull a mark far out, and the centre too.", "The shares of the highest filled and the lowest empty state are means over any states that are degenerate with them. Those within 0.3 eV can differ, since a flatter band nearby can outweigh that state.", "The rest of the states lies in shells that aren't named, such as most elements' outer s, or in no orbital, as between the atoms. Most metals' empty p shells aren't projected on, so their neighbours' counts and shares take in part of that weight.", "The remaining notes are on the crystal's structure and ground state.", "The gap in r²SCAN is typically 20 to 30% too narrow, by our tests."], "caution": "The crystal's structure or ground state is in some doubt; see the notes after the results.", "structure": {"cell": {"a": 8.776, "b": 8.777, "c": 8.784, "alpha": 109.26, "beta": 109.42, "gamma": 109.55}, "sites": [["Zr", "1a", 0, 0, 0], ["Zr", "1a", 0.0013, 0.5014, 0.5112], ["Zr", "1a", 0.0399, 0.7513, 0.2844], ["Zr", "1a", 0.2193, 0.4704, 0.2501], ["Zr", "1a", 0.2425, 0.2879, 0.5348], ["Zr", "1a", 0.2484, 0.787, 0.036], ["Zr", "1a", 0.2773, 0.0266, 0.7485], ["Zr", "1a", 0.4685, 0.2497, 0.2164], ["Zr", "1a", 0.4869, 0.5004, 0], ["Zr", "1a", 0.5026, 0.9899, 0.4947], ["Zr", "1a", 0.5292, 0.755, 0.7889], ["Zr", "1a", 0.7117, 0.9684, 0.2524], ["Zr", "1a", 0.7499, 0.712, 0.4634], ["Zr", "1a", 0.7517, 0.2057, 0.9668], ["Zr", "1a", 0.791, 0.5335, 0.7518], ["Zr", "1a", 0.9713, 0.2475, 0.7163], ["O", "1a", 0.2383, 0.2205, 0.2726], ["O", "1a", 0.2599, 0.0358, 0.4814], ["O", "1a", 0.5386, 0.4895, 0.7652], ["O", "1a", 0.5554, 0.2806, 0.0208], ["O", "1a", 0.7222, 0.2733, 0.7377], ["O", "1a", 0.7619, 0.7712, 0.7298], ["O", "1a", 0.7681, 0.7325, 0.2262], ["O", "1a", 0.9474, 0.4671, 0.2242], ["N", "1a", 0.0101, 0.2414, 0.9705], ["N", "1a", 0.0321, 0.7737, 0.5392], ["N", "1a", 0.0427, 0.5305, 0.7724], ["N", "1a", 0.2295, 0.9943, 0.9582], ["N", "1a", 0.2331, 0.2614, 0.7717], ["N", "1a", 0.2697, 0.7295, 0.2672], ["N", "1a", 0.2738, 0.5408, 0.53], ["N", "1a", 0.4539, 0.7227, 0.9865], ["N", "1a", 0.4633, 0.5065, 0.2343], ["N", "1a", 0.4884, 0.9608, 0.7317], ["N", "1a", 0.514, 0.0463, 0.2763], ["N", "1a", 0.7278, 0.4576, 0.4721], ["N", "1a", 0.7375, 0.9634, 0.5154], ["N", "1a", 0.7731, 0.0113, 0.0446], ["N", "1a", 0.9683, 0.2265, 0.4531], ["N", "1a", 0.9829, 0.7618, 0.0349]], "relaxed_in": "r²SCAN", "starting_structure": "a calculated one from the Materials Project"}, "values": {"filled_shells": {"Zr 4d": {"electrons_per_atom": 1.9, "centre_eV": -3.22, "lower_mark_eV": -5.0, "upper_mark_eV": -1.2}, "O 2p": {"electrons_per_atom": 4.9, "centre_eV": -4.02, "lower_mark_eV": -5.1, "upper_mark_eV": -1.8}, "N 2p": {"electrons_per_atom": 4.2, "centre_eV": -2.12, "lower_mark_eV": -4.0, "upper_mark_eV": -0.6}}, "shares_within_0.3_eV_of_the_valence_band_top_percent": {"N 2p": 81, "Zr 4d": 10, "O 2p": 5, "the rest": 4}, "shares_within_0.3_eV_of_the_conduction_band_bottom_percent": {"Zr 4d": 90, "N 2p": 6, "O 2p": 2, "the rest": 2}, "shares_of_the_highest_filled_state_percent": {"N 2p": 86, "Zr 4d": 7, "O 2p": 3, "the rest": 4}, "shares_of_the_lowest_empty_state_percent": {"Zr 4d": 92, "N 2p": 5, "O 2p": 1, "the rest": 1}}, "ground_state": {"method": "r²SCAN", "program": "our DFT code", "energy_above_hull_meV_per_atom": 7, "magnetic_order": "none"}, "notes_on_the_results": {"notes": ["The remaining notes are on the crystal's structure and ground state.", "The crystal lies 7 meV per atom above another structure of this formula, one from the Materials Project in space group P1 too but with its atoms arranged differently."]}, "run_times": {"this_property": ["Our DFT code, r²SCAN single point with density of states (40 atoms, 4×4×4 k-mesh, 8×8×8 k-mesh for the density of states): 28 min on 16 vCPUs (Intel Xeon)."]}}